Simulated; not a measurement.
{"material": "amorphous Sr₀.₈Si₀.₂O₁.₂ on monolayer MoS₂", "family": "amorphous insulators on monolayer channels", "design": {"channel": "MoS2", "host": "Sr", "guest": "Si", "share": 0.2, "nitrogen": 0}, "what": "one cell of amorphous Sr₀.₈Si₀.₂O₁.₂", "formula": "Sr36O54Si9", "method": "Quenched from the melt with the learned potential PET-MAD, which also gave the vibrations, and relaxed with its cell in r²SCAN (our DFT code). The gap with vibrations is from one snapshot, so its difference from the gap at rest is noisy. A gap is at Γ. It passes over one filled level for every 20 anions, and up to as many empty ones that are spread over fewer than ten atoms. Our DFT code is version 0.2.0, and VASP is version 6.6.1, in our patched build r10. PET-MAD gives forces in two ways, as the gradient of its energy and by a quicker direct prediction, which needn't agree with it. This cell was quenched with the gradient, and the glasses in the method's own check against measurements with the direct forces. The optical permittivity is from r²SCAN in VASP.", "check_against_measurements": {"summary": "This method failed its check, against 20 barriers for holes by photoemission on MoS₂ and WS₂ of one or more layers. A change of insulator was 1.31 eV off (root mean square), where 0.5 was allowed and predicting no change gives 1.28. The values were 1.0 eV off, and the worst, one each of TiO₂ and ZnO, 2.5 eV. Three changes of channel on silica were 0.95 eV off, against 0.57. Six conduction edges by internal photoemission were from 0.4 eV too low to 1.4 eV too high. These figures are from before hydrogen was tethered to the anions in the melt. The channel's gap, which the barrier for electrons subtracts, is unchecked, as are the density, the permittivity and the bonds.", "properties": {}}, "caveats": ["By our own rule, a cell is partly crystallised if its cations' strongest Bragg peak is over half a perfect crystal's. Glassy ones have 0.15 to 0.4 of it, and some lie between.", "The hybrid's gaps of these glasses can miss those of real films by about 2 eV either way. Silica's is 9.9 eV against a measured 8.9 (Afanas'ev and Stesmans, 2000)."], "quench_ps": 13.8, "partly_crystallised": false, "density_g_cm3": 4.025, "optical_permittivity_zz": 2.927, "gap_ev": {"r2scan": 3.273, "hse06": 4.242, "dielectric_dependent_pbe0": 5.768, "dielectric_dependent_pbe0_with_vibrations": 5.6}, "cations": {"Si": {"anions_around": 4.0, "median_bond_angstrom": 1.637}, "Sr": {"anions_around": 5.806, "median_bond_angstrom": 2.551}}, "largest_force_left_ev_angstrom": 0.039, "structure_from_learned_potential": {"lattice_angstrom": [[12.122, 0.0, 0.0], [0.0, 12.122, 0.0], [0.0, 0.0, 12.122]], "sites_fractional": [["Si", 0.1295, 0.4801, 0.208], ["Si", 0.2897, 0.8711, 0.1648], ["Si", 0.8306, 0.5064, 0.9634], ["Sr", 0.7539, 0.9139, 0.4215], ["Sr", 0.9794, 0.8039, 0.0052], ["O", 0.3945, 0.8591, 0.7556], ["O", 0.1281, 0.7318, 0.9076], ["Sr", 0.9945, 0.2311, 0.371], ["O", 0.6359, 0.8094, 0.969], ["O", 0.1402, 0.9437, 0.6884], ["O", 0.1003, 0.2306, 0.8656], ["O", 0.2528, 0.4656, 0.2628], ["O", 0.75, 0.3152, 0.6511], ["Sr", 0.5239, 0.5127, 0.8541], ["O", 0.9062, 0.6903, 0.6985], ["O", 0.9393, 0.1269, 0.1278], ["O", 0.3374, 0.237, 0.6101], ["O", 0.605, 0.0973, 0.1156], ["Sr", 0.4572, 0.7688, 0.9196], ["O", 0.9352, 0.1042, 0.7011], ["Sr", 0.4437, 0.1294, 0.9925], ["O", 0.6989, 0.6186, 0.2684], ["Si", 0.6324, 0.0489, 0.2378], ["O", 0.1533, 0.475, 0.0734], ["Sr", 0.0192, 0.3364, 0.0315], ["O", 0.153, 0.8709, 0.1564], ["Sr", 0.7547, 0.7335, 0.8284], ["Sr", 0.9471, 0.0798, 0.9056], ["O", 0.9704, 0.0163, 0.3147], ["O", 0.4182, 0.947, 0.512], ["Sr", 0.9436, 0.8945, 0.6827], ["O", 0.9338, 0.4566, 0.8899], ["O", 0.1375, 0.5011, 0.4966], ["Sr", 0.5511, 0.815, 0.6236], ["O", 0.2901, 0.1262, 0.8427], ["Sr", 0.7739, 0.5166, 0.6708], ["Sr", 0.3875, 0.0964, 0.393], ["Sr", 0.1566, 0.0817, 0.1874], ["O", 0.5506, 0.1944, 0.6043], ["O", 0.3329, 0.9786, 0.2334], ["Sr", 0.223, 0.8991, 0.8617], ["O", 0.5825, 0.1208, 0.3374], ["O", 0.1119, 0.7659, 0.4646], ["Sr", 0.4273, 0.0515, 0.6989], ["Sr", 0.3049, 0.3354, 0.7934], ["Sr", 0.0496, 0.5893, 0.7981], ["Sr", 0.7177, 0.7647, 0.1372], ["O", 0.77, 0.068, 0.2515], ["Sr", 0.2572, 0.3443, 0.4292], ["O", 0.7492, 0.553, 0.4712], ["O", 0.8504, 0.6386, 0.9927], ["Sr", 0.7612, 0.2462, 0.1247], ["O", 0.076, 0.6008, 0.2396], ["O", 0.4756, 0.3899, 0.6912], ["O", 0.3227, 0.756, 0.2282], ["O", 0.7908, 0.1969, 0.9172], ["O", 0.8758, 0.9067, 0.1489], ["Sr", 0.6744, 0.291, 0.4524], ["Sr", 0.0262, 0.8126, 0.3], ["Sr", 0.2291, 0.663, 0.0583], ["O", 0.0791, 0.2979, 0.5525], ["O", 0.966, 0.4692, 0.6289], ["O", 0.5691, 0.0863, 0.8375], ["O", 0.2029, 0.1788, 0.352], ["O", 0.3876, 0.5782, 0.975], ["Si", 0.0889, 0.4255, 0.5961], ["Sr", 0.7307, 0.1, 0.6846], ["Sr", 0.8637, 0.4892, 0.2632], ["Sr", 0.2398, 0.6358, 0.3823], ["O", 0.8135, 0.3099, 0.316], ["O", 0.1617, 0.4365, 0.7085], ["O", 0.7199, 0.4939, 0.8863], ["Sr", 0.9707, 0.6398, 0.5169], ["O", 0.8439, 0.7344, 0.3813], ["O", 0.1338, 0.0437, 0.9761], ["O", 0.2425, 0.2234, 0.0361], ["O", 0.6199, 0.9162, 0.2533], ["O", 0.3375, 0.8686, 0.0386], ["Sr", 0.3498, 0.408, 0.079], ["Si", 0.1916, 0.155, 0.9316], ["Si", 0.7275, 0.6605, 0.3921], ["Sr", 0.6964, 0.9955, 0.9559], ["O", 0.7323, 0.9229, 0.6108], ["O", 0.0439, 0.3809, 0.2372], ["O", 0.4693, 0.3559, 0.4756], ["O", 0.5997, 0.6388, 0.7117], ["O", 0.633, 0.7413, 0.4432], ["O", 0.8684, 0.9026, 0.8747], ["Sr", 0.2662, 0.8312, 0.5839], ["Si", 0.8925, 0.0272, 0.2063], ["O", 0.8305, 0.4307, 0.0757], ["Si", 0.4609, 0.2935, 0.5957], ["Sr", 0.6319, 0.2811, 0.826], ["Sr", 0.4652, 0.8214, 0.3549], ["Sr", 0.1318, 0.1318, 0.6607], ["Sr", 0.5208, 0.555, 0.5421], ["Sr", 0.9231, 0.3006, 0.7441], ["O", 0.4658, 0.324, 0.9397], ["O", 0.3941, 0.6886, 0.4952]]}, "structure_after_r2scan": {"lattice_angstrom": [[12.025, -0.289, -0.108], [-0.289, 12.231, 0.024], [-0.108, 0.024, 11.987]], "sites_fractional": [["Si", 0.1324, 0.4744, 0.2044], ["Si", 0.2901, 0.875, 0.1618], ["Si", 0.8342, 0.512, 0.9671], ["Sr", 0.7616, 0.899, 0.415], ["Sr", 0.9839, 0.8123, 0.0049], ["O", 0.3935, 0.8631, 0.756], ["O", 0.1299, 0.7363, 0.9084], ["Sr", 0.9884, 0.2279, 0.3675], ["O", 0.6335, 0.8006, 0.9666], ["O", 0.1373, 0.9476, 0.6842], ["O", 0.1086, 0.2326, 0.8697], ["O", 0.256, 0.4666, 0.2637], ["O", 0.7507, 0.3154, 0.6576], ["Sr", 0.5255, 0.5138, 0.8583], ["O", 0.9066, 0.6914, 0.6977], ["O", 0.9438, 0.1249, 0.1389], ["O", 0.3328, 0.2384, 0.6137], ["O", 0.6169, 0.0883, 0.1092], ["Sr", 0.4485, 0.7668, 0.9196], ["O", 0.9307, 0.1072, 0.7003], ["Sr", 0.448, 0.1304, 0.9968], ["O", 0.6883, 0.5992, 0.263], ["Si", 0.6345, 0.0466, 0.2377], ["O", 0.1568, 0.4663, 0.0698], ["Sr", 0.0087, 0.3323, 0.0271], ["O", 0.1522, 0.8698, 0.1506], ["Sr", 0.7547, 0.7274, 0.8308], ["Sr", 0.9459, 0.0823, 0.904], ["O", 0.9687, 0.0011, 0.3214], ["O", 0.4196, 0.9508, 0.5152], ["Sr", 0.9356, 0.8984, 0.6819], ["O", 0.9363, 0.4684, 0.8919], ["O", 0.1351, 0.5034, 0.4929], ["Sr", 0.5468, 0.8153, 0.6231], ["O", 0.292, 0.1253, 0.8461], ["Sr", 0.7733, 0.5155, 0.6749], ["Sr", 0.3921, 0.1026, 0.3988], ["Sr", 0.1585, 0.0806, 0.1918], ["O", 0.5435, 0.1966, 0.5902], ["O", 0.3333, 0.98, 0.2372], ["Sr", 0.2232, 0.9061, 0.8607], ["O", 0.579, 0.1259, 0.3248], ["O", 0.1129, 0.7616, 0.459], ["Sr", 0.4264, 0.055, 0.7003], ["Sr", 0.3054, 0.3361, 0.7968], ["Sr", 0.0568, 0.5936, 0.794], ["Sr", 0.7112, 0.7544, 0.1391], ["O", 0.7737, 0.0662, 0.2626], ["Sr", 0.2524, 0.3452, 0.43], ["O", 0.7298, 0.5409, 0.4736], ["O", 0.852, 0.6424, 0.0039], ["Sr", 0.7644, 0.2452, 0.1324], ["O", 0.0804, 0.5939, 0.2308], ["O", 0.4833, 0.3872, 0.6935], ["O", 0.3219, 0.7597, 0.2231], ["O", 0.8152, 0.2183, 0.9267], ["O", 0.8662, 0.907, 0.146], ["Sr", 0.6756, 0.3125, 0.4536], ["Sr", 0.0265, 0.8067, 0.2947], ["Sr", 0.226, 0.6584, 0.059], ["O", 0.0714, 0.3014, 0.5518], ["O", 0.9667, 0.4718, 0.6301], ["O", 0.5799, 0.0906, 0.8333], ["O", 0.1993, 0.175, 0.3609], ["O", 0.3835, 0.5756, 0.9728], ["Si", 0.0874, 0.4283, 0.5945], ["Sr", 0.724, 0.1041, 0.6679], ["Sr", 0.8713, 0.4939, 0.2602], ["Sr", 0.2402, 0.6364, 0.3803], ["O", 0.8156, 0.3155, 0.3191], ["O", 0.1652, 0.4387, 0.7071], ["O", 0.7228, 0.5009, 0.8858], ["Sr", 0.9696, 0.6388, 0.5175], ["O", 0.8414, 0.7142, 0.3735], ["O", 0.1288, 0.0422, 0.9754], ["O", 0.2537, 0.2149, 0.0439], ["O", 0.6187, 0.915, 0.2559], ["O", 0.3417, 0.88, 0.0365], ["Sr", 0.354, 0.4086, 0.084], ["Si", 0.1951, 0.1533, 0.9357], ["Si", 0.7179, 0.6445, 0.3869], ["Sr", 0.6955, 0.9857, 0.9533], ["O", 0.7319, 0.9229, 0.6029], ["O", 0.0442, 0.375, 0.2357], ["O", 0.462, 0.3617, 0.4746], ["O", 0.597, 0.6409, 0.7132], ["O", 0.6307, 0.7306, 0.4345], ["O", 0.866, 0.903, 0.8732], ["Sr", 0.2624, 0.8352, 0.5833], ["Si", 0.8913, 0.0223, 0.2117], ["O", 0.8301, 0.4318, 0.0764], ["Si", 0.4585, 0.2957, 0.5944], ["Sr", 0.6453, 0.2856, 0.8371], ["Sr", 0.4614, 0.8291, 0.3576], ["Sr", 0.1309, 0.134, 0.6514], ["Sr", 0.5142, 0.5591, 0.543], ["Sr", 0.9284, 0.3024, 0.7463], ["O", 0.4729, 0.3251, 0.9458], ["O", 0.392, 0.6972, 0.5017]]}, "run_times": ["r²SCAN and HSE06 on the channel in our DFT code, 2 runs (3 to 12 atoms): 8 to 30 s each on 16 vCPUs (AMD EPYC, Intel Xeon).", "melt and quench of the film with PET-MAD, 16 runs (122 atoms): 2,081 to 2,317 s each on 4 vCPUs (AMD EPYC).", "relaxation of the sheet on the film with PET-MAD and D3, 16 runs (158 atoms): 270 to 605 s each on 4 vCPUs (AMD EPYC, Intel Xeon).", "r²SCAN+rVV10 relaxation of the stack in our DFT code, 16 runs (158 atoms): 66 to 121 s each on 16 vCPUs (AMD EPYC, Intel Xeon).", "melt, quench and vibrations of the glass with PET-MAD, on its energy's gradient, 6 runs (99 atoms): 2,998 to 3,094 s each on 4 vCPUs (AMD EPYC).", "r²SCAN relaxation of the glass in our DFT code, 6 runs (99 atoms): 210 to 465 s each on 16 vCPUs (AMD EPYC, Intel Xeon).", "levels of the glass in our DFT code, once with HSE06 and twice with dielectric-dependent PBE0, 6 runs (99 atoms): 215 to 635 s each on 16 vCPUs (AMD EPYC, Intel Xeon)."]}